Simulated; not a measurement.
{"material": "amorphous Zr₈₆Bi₉Ti₅ oxide", "nominal_atomic_percent": {"Bi": 3.05, "O": 66.16, "Ti": 1.69, "Zr": 29.1}, "how_its_cells_were_made": "The learned potential PET-MAD-S 1.6 cooled 6 melts of about 100 atoms (starting temperature 3400 to 4100 K) at 78 to 230 K/ps, with its pressure corrected to DFT's, to 45% of their starting temperature, and then to 300 K in a few ps. VASP, in r²SCAN+rVV10 without spin, then relaxed each glass's atoms and volume at 0 K. Springs kept the hot anions from pairing. So fast a quench leaves more disorder than a real glass has, and the composition may really crystallise or unmix.", "cell": "Number 6 of 6. One cell's values scatter about the glass's.", "atoms_in_the_cell": {"Bi": 2, "O": 65, "Ti": 2, "Zr": 29}, "structure": {"method": "A learned potential's quench, last relaxed in r²SCAN+rVV10 by our DFT code.", "cubic_cell_side_angstrom": 10.729, "positions_angstrom": {"Bi": [[8.09, 4.81, 9.84], [5.06, 2.54, 8.2]], "O": [[3.05, 3.94, 9.55], [9.51, 1.67, 6.66], [3.68, 6.01, 2.48], [7.25, 2.25, 5.51], [1.27, 4.7, 7.5], [3.69, 1.38, 3.81], [9.26, 7.01, 0.5], [6.76, 10.13, 5.75], [9.9, 4.64, 2.83], [2.67, 2.27, 7.27], [3.92, 8.41, 8.55], [4.71, 4.12, 5.32], [6.35, 2.71, 10.25], [7.62, 6.09, 2.58], [2.38, 7.34, 4.53], [7.99, 7.71, 4.4], [1.37, 9.78, 9.33], [4.48, 0.55, 1.17], [4.79, 1.42, 6.17], [2.07, 1.53, 0.1], [3.8, 2.95, 1.49], [5.62, 7.82, 6.52], [3.43, 6.02, 6.49], [6.61, 0.95, 8.1], [1.27, 0.34, 7.12], [0.51, 2.19, 8.96], [6.66, 1.44, 2.97], [5.85, 3.87, 2.84], [6.41, 9.1, 9.16], [5.49, 5.57, 0.66], [10.25, 6.76, 5.56], [0.82, 1.97, 2.19], [4.24, 8.39, 0.48], [4.13, 0.37, 8.7], [9.89, 7.93, 8.56], [1.74, 4.34, 4.06], [7.29, 6.76, 9.15], [6.97, 0.43, 0.63], [10.25, 7.27, 3.04], [9.25, 1.68, 3.71], [8.58, 2.89, 8.77], [6.83, 8.06, 0.73], [1.43, 4.4, 1.15], [2.28, 9.76, 1.33], [9.44, 9.87, 3.5], [6.52, 4.07, 7.54], [7.05, 9.58, 2.86], [9.29, 1.76, 0.59], [1.66, 9.71, 3.89], [7.53, 5.14, 5.53], [10.13, 4.58, 10.58], [1.0, 8.46, 6.59], [4.63, 8.92, 3.13], [8.97, 10.32, 9.0], [9.16, 5.19, 7.93], [3.76, 9.73, 6.13], [1.18, 1.95, 5.13], [9.98, 3.99, 5.52], [5.42, 6.46, 4.29], [3.31, 6.36, 10.15], [1.75, 6.98, 8.48], [4.87, 5.7, 8.39], [1.57, 7.27, 1.15], [9.04, 9.56, 0.91], [9.64, 9.73, 6.03]], "Ti": [[5.87, 5.63, 2.51], [2.95, 5.4, 8.48]], "Zr": [[8.51, 0.56, 5.29], [8.32, 3.5, 6.77], [8.98, 5.77, 4.34], [2.61, 0.93, 1.98], [3.23, 5.44, 4.43], [2.88, 0.83, 5.66], [8.34, 8.45, 9.88], [5.52, 2.39, 4.51], [2.76, 8.27, 2.71], [2.95, 8.0, 6.76], [2.42, 8.31, 10.27], [8.47, 8.11, 2.26], [0.05, 8.68, 4.62], [10.73, 5.92, 1.38], [3.35, 4.76, 0.76], [2.24, 0.9, 8.94], [10.56, 9.79, 7.83], [5.48, 9.95, 7.57], [5.39, 7.18, 9.81], [0.34, 2.76, 0.21], [6.18, 8.5, 4.62], [10.7, 6.36, 7.47], [7.91, 1.24, 9.63], [5.68, 2.2, 1.31], [5.7, 5.67, 6.42], [8.56, 0.5, 2.11], [0.68, 2.76, 6.98], [5.64, 9.63, 1.38], [0.15, 3.06, 3.77]]}}, "density": {"method": "The volume that VASP's r²SCAN+rVV10 gave after the learned potential's quench.", "known_error": "It was 4% from the measured density (root mean square) in 45 oxide glasses and dense films.", "g_per_cm3": 5.65}, "thermal_conductivity": {"method": "Calculated by the harmonic theory of Allen and Feldman, in r²SCAN+rVV10 without spin, by our plane-wave PAW DFT code. That relaxed the cell's atoms again at its volume, to 0.003 eV/Å, and found its force constants by perturbation theory, at 500 eV and Γ. They were interpolated to 4×4×4 wavevectors, with the long-ranged forces of the Born charges. A mode's diffusivity sums its couplings to the others by the heat flux, and we gave that sum's delta function a Gaussian's standard deviation of 1.1 meV, which is four spacings of the lower half of the modes. The modes have Bose–Einstein statistics, and the structure is frozen at every temperature. Anharmonicity, the long free paths of sound waves, any electrons' heat and a film's interfaces are left out.", "known_error": "It usually reads low, and it failed its check on films. For about 55 bulk oxide glasses at room temperature, it gave a median 0.8 of the measured value, and 0.65 to 1.1 for eight in ten. About a quarter of those were measured as diffusivities, which we multiplied by our own heat capacities. For 19 oxide and nitride films the median was 0.8 too, but that range was 0.5 to 1.6, and it predicted the changes between one laboratory's films no better than assuming none. In–Zn and In–Ga–Zn oxides read 0.45 to 0.75, and no oxide of Hf or Zr could be checked. Other temperatures are nearly unchecked, and the cold values can be much lower still, as Si₃N₄'s was at 100 K.", "cautions": ["Some of these results are doubtful; see the notes after them."], "at_300_k_w_per_m_k": 1.04, "along_x_y_and_z_at_300_k_w_per_m_k": [1.09, 1.03, 1.01], "by_temperature_w_per_m_k": {"100 K": 0.489, "150 K": 0.706, "200 K": 0.859, "250 K": 0.965, "300 K": 1.04, "400 K": 1.13, "500 K": 1.18, "600 K": 1.21}, "notes_on_the_results": {"cautions": ["In this cell, the Bragg reflections are near or over our limit for a glass, so there may be some crystalline order."]}}, "dielectric_response": {"method": "Perturbation theory in r²SCAN+rVV10 by our DFT code, on a shifted 2×2×2 mesh, with the ions' part from the harmonic modes at Γ. One soft mode can dominate that part in a cell.", "known_error": "These weren't themselves checked against measurements. In 356 oxide cells both constants were a median 2% above those of a method in VASP, whose static constant erred by about 25% against measured oxides. That one was 1.6 to 1.8 times too high for five of nine films with much La or Zr, and only 0.4 to 0.6 of the four highest measured constants, those of Nb₂O₅, SrTa₂O₆, LaLuO₃ and a bismuth borate.", "electronic_dielectric_constant": 4.83, "static_dielectric_constant": 25.4, "mean_born_charges_e": {"Bi": 4.51, "O": -2.61, "Ti": 4.37, "Zr": 5.24}}, "notes_on_the_results": {"remarks": ["2 of the 6 melts showed Bragg peaks at first, and ended amorphous only when cooled again, faster."]}, "run_times": ["r²SCAN+rVV10 relaxation, perturbation theory with a field and Allen–Feldman sums in our DFT code (98 atoms): 535 s on 16 vCPUs (AMD EPYC)."]}